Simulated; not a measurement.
{"formula": "YPSe2S2", "space_group": "P-1", "property": "infrared spectrum", "method": {"name": "r²SCAN+rVV10, from the harmonic vibrations at Γ and the Born charges, with the response to a field in r²SCAN", "program": "dft", "known_error": "In our tests of r²SCAN on 200 measured infrared and Raman lines of 41 crystals, half of the frequencies were within 1.6% and nine in ten within 7%, soft ones worst, but no intensity was compared with a measurement."}, "notes": ["By symmetry, the optical modes are 18Ag, seen in Raman spectra alone; and 15Au, seen in infrared spectra alone.", "Only a few kinds of bond are examined in naming a mode's motion, so it may also stretch others.", "The lines are at their harmonic, transverse frequencies. Stability away from Γ wasn't calculated. Intensities are areas, averaged over directions and for a mole of the formula as it's written. A relative one has the largest as 100, and is null where symmetry forbids the line. Only the main shares of the kinetic energy are given.", "The remaining notes are on the crystal's structure and ground state.", "The gap in r²SCAN+rVV10 is typically 20 to 30% too narrow, by our tests."], "caution": "Some of these results are doubtful; see the notes after them.", "structure": {"cell": {"a": 6.529, "b": 6.708, "c": 7.061, "alpha": 87.33, "beta": 88.65, "gamma": 82.36}, "sites": [["Y", "2i", 0.2104, 0.2001, 0.0619], ["P", "2i", 0.3, 0.7634, 0.7973], ["Se", "2i", 0.1113, 0.5172, 0.7576], ["Se", "2i", 0.4324, 0.26, 0.3892], ["S", "2i", 0.0848, 0.0139, 0.7453], ["S", "2i", 0.3862, 0.7753, 0.0767]], "relaxed_in": "r²SCAN+rVV10", "starting_structure": "a calculated one from the Open Quantum Materials Database"}, "values": {"infrared_active_lines": 15, "strongest_line_cm-1": 446, "its_intensity_km_per_mol": 403, "total_intensity_km_per_mol": 1621, "highest_polar_longitudinal_frequency_cm-1": 545, "lines": [{"frequency_cm-1": 59, "symmetry": "Au", "relative_intensity": 0, "raman_active": false, "kinetic_energy": "Se 79%", "motion": "turns PSe₂S₂ groups"}, {"frequency_cm-1": 75, "symmetry": "Ag", "relative_intensity": null, "raman_active": true, "kinetic_energy": "Se 83%", "motion": "shifts PSe₂S₂ groups"}, {"frequency_cm-1": 77, "symmetry": "Ag", "relative_intensity": null, "raman_active": true, "kinetic_energy": "Se 58%, Y 20%", "motion": "shifts PSe₂S₂ groups"}, {"frequency_cm-1": 82, "symmetry": "Ag", "relative_intensity": null, "raman_active": true, "kinetic_energy": "Y 53%, Se 38%"}, {"frequency_cm-1": 104, "symmetry": "Ag", "relative_intensity": null, "raman_active": true, "kinetic_energy": "Se 52%, Y 44%"}, {"frequency_cm-1": 104, "symmetry": "Au", "relative_intensity": 1, "raman_active": false, "kinetic_energy": "Se 75%, S 19%", "motion": "turns PSe₂S₂ groups"}, {"frequency_cm-1": 108, "symmetry": "Ag", "relative_intensity": null, "raman_active": true, "kinetic_energy": "Se 60%, S 20%"}, {"frequency_cm-1": 112, "symmetry": "Ag", "relative_intensity": null, "raman_active": true, "kinetic_energy": "Se 57%, S 20%"}, {"frequency_cm-1": 138, "symmetry": "Ag", "relative_intensity": null, "raman_active": true, "kinetic_energy": "Se 43%, Y 28%, S 18%"}, {"frequency_cm-1": 140, "symmetry": "Au", "relative_intensity": 3, "raman_active": false, "kinetic_energy": "Se 56%, S 35%"}, {"frequency_cm-1": 145, "symmetry": "Au", "relative_intensity": 10, "raman_active": false, "kinetic_energy": "Y 35%, Se 25%, S 22%"}, {"frequency_cm-1": 154, "symmetry": "Au", "relative_intensity": 43, "raman_active": false, "kinetic_energy": "Y 65%, Se 25%", "motion": "stretches Y–Se"}, {"frequency_cm-1": 158, "symmetry": "Ag", "relative_intensity": null, "raman_active": true, "kinetic_energy": "Se 43%, Y 29%, S 20%", "motion": "stretches Y–Se"}, {"frequency_cm-1": 159, "symmetry": "Au", "relative_intensity": 14, "raman_active": false, "kinetic_energy": "Se 50%, S 22%, Y 22%"}, {"frequency_cm-1": 163, "symmetry": "Ag", "relative_intensity": null, "raman_active": true, "kinetic_energy": "Y 45%, S 32%, Se 20%"}, {"frequency_cm-1": 170, "symmetry": "Au", "relative_intensity": 8, "raman_active": false, "kinetic_energy": "S 34%, Y 32%, Se 29%", "motion": "stretches Y–Se"}, {"frequency_cm-1": 191, "symmetry": "Au", "relative_intensity": 13, "raman_active": false, "kinetic_energy": "S 60%, Se 26%", "motion": "bends PSe₂S₂ groups"}, {"frequency_cm-1": 192, "symmetry": "Ag", "relative_intensity": null, "raman_active": true, "kinetic_energy": "Se 52%, Y 36%", "motion": "stretches Y–Se"}, {"frequency_cm-1": 217, "symmetry": "Ag", "relative_intensity": null, "raman_active": true, "kinetic_energy": "S 85%", "motion": "bends PSe₂S₂ groups"}, {"frequency_cm-1": 225, "symmetry": "Ag", "relative_intensity": null, "raman_active": true, "kinetic_energy": "S 77%", "motion": "bends PSe₂S₂ groups"}, {"frequency_cm-1": 228, "symmetry": "Au", "relative_intensity": 20, "raman_active": false, "kinetic_energy": "S 64%, Y 18%, Se 17%", "motion": "bends PSe₂S₂ groups"}, {"frequency_cm-1": 248, "symmetry": "Ag", "relative_intensity": null, "raman_active": true, "kinetic_energy": "S 79%", "motion": "bends PSe₂S₂ groups"}, {"frequency_cm-1": 253, "symmetry": "Au", "relative_intensity": 41, "raman_active": false, "kinetic_energy": "S 70%, Se 18%", "motion": "bends PSe₂S₂ groups"}, {"frequency_cm-1": 267, "symmetry": "Ag", "relative_intensity": null, "raman_active": true, "kinetic_energy": "S 80%", "motion": "bends PSe₂S₂ groups"}, {"frequency_cm-1": 270, "symmetry": "Au", "relative_intensity": 15, "raman_active": false, "kinetic_energy": "S 67%, Se 18%", "motion": "bends PSe₂S₂ groups"}, {"frequency_cm-1": 322, "symmetry": "Ag", "relative_intensity": null, "raman_active": true, "kinetic_energy": "S 55%, Se 27%, P 19%", "motion": "stretches P–Se symmetrically"}, {"frequency_cm-1": 327, "symmetry": "Au", "relative_intensity": 5, "raman_active": false, "kinetic_energy": "S 56%, Se 24%, P 19%", "motion": "stretches P–Se symmetrically"}, {"frequency_cm-1": 446, "symmetry": "Au", "relative_intensity": 100, "raman_active": false, "kinetic_energy": "P 77%", "motion": "stretches P–Se antisymmetrically"}, {"frequency_cm-1": 457, "symmetry": "Ag", "relative_intensity": null, "raman_active": true, "kinetic_energy": "P 75%", "motion": "stretches P–Se antisymmetrically"}, {"frequency_cm-1": 514, "symmetry": "Au", "relative_intensity": 86, "raman_active": false, "kinetic_energy": "P 67%, S 27%", "motion": "stretches P–S symmetrically"}, {"frequency_cm-1": 515, "symmetry": "Ag", "relative_intensity": null, "raman_active": true, "kinetic_energy": "P 65%, S 29%", "motion": "stretches P–S"}, {"frequency_cm-1": 531, "symmetry": "Au", "relative_intensity": 43, "raman_active": false, "kinetic_energy": "P 60%, S 39%", "motion": "stretches P–S antisymmetrically"}, {"frequency_cm-1": 532, "symmetry": "Ag", "relative_intensity": null, "raman_active": true, "kinetic_energy": "P 63%, S 35%", "motion": "stretches P–S antisymmetrically"}]}, "ground_state": {"method": "r²SCAN+rVV10", "program": "dft", "energy_above_hull_meV_per_atom": 13, "magnetic_order": "none"}, "notes_on_the_results": {"notes": ["The second strongest line, at 514 cm⁻¹, is 86% as strong as the strongest, so a small error could make them change places.", "The Born charges, as means over directions and each element's atoms, are 3.23 for Y, 2.39 for P, −1.26 for Se and −1.55 for S. A line's dipole needn't follow from the mean Born charges, since their principal values run from 2.17 to 4.18 for Y, from 1.29 to 3.45 for P, from −2.18 to −0.36 for Se and from −2.22 to −0.81 for S.", "The remaining notes are on the crystal's structure and ground state.", "Another structure of this formula, one from OQMD in space group P-1 too but with its atoms arranged differently, lies 8 meV per atom below the crystal."]}, "run_times": {"this_property": ["r²SCAN+rVV10 finite-difference Γ-point phonons with their ground state (12 atoms, 48 k-points): 4.3 min on 16 vCPUs (Intel Xeon).", "r²SCAN DFPT permittivity and Born charges with their ground state (12 atoms, 48 k-points, further k-points of its own for the field's response): 72 s on 16 vCPUs (Intel Xeon).", "Together these used 89 vCPU-minutes."]}}